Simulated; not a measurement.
{"formula": "CePtZn", "space_group": "Pnma", "property": "electric field gradients and quadrupole couplings", "method": {"name": "r²SCAN", "program": "dft", "known_error": "These runs use the DFT code's usual PAW data, as the ground state did."}, "notes": ["The gradients are for atoms at rest. Vzz is the tensor's principal value of largest size. A coupling is the size of eQVzz/h, for the isotope's tabulated quadrupole moment Q (Stone, IAEA, INDC(NDS)-0833, 2021).", "Spin–orbit coupling is left out, which can move the gradients at and beside Ce and Pt. In our tests it moved some heavy elements' by next to nothing, and Bi's in Bi₂Se₃ by over half.", "We haven't compared a gradient at Pt with measurement, so the known error doesn't cover it.", "The gradients are those of the magnetic state, whose order, uneven filling of the orbitals or slight distortion can give a site a gradient or an asymmetry that the structure's symmetry forbids. Where it makes a site's atoms differ, the largest is given. An NQR line leaves out the hyperfine field of that order, which would split it.", "The remaining notes are on the crystal's structure and ground state.", "r²SCAN leaves the 4f electron of trivalent Ce at the Fermi level, which can make an insulator a metal. A partly filled 4f shell has several states in r²SCAN, and a calculation can end in one that is up to 0.1 eV per atom above the lowest.", "r²SCAN can give a metal moments that are too large, or that the real one lacks, and can choose the wrong order."], "caution": "Some of these results are doubtful; see the notes after them.", "structure": {"cell": {"a": 7.047, "b": 4.337, "c": 8.084}, "sites": [["Ce", "4c", 0.0327, 0.25, 0.1934], ["Pt", "4c", 0.2642, 0.25, 0.8889], ["Zn", "4c", 0.1477, 0.25, 0.5675]], "relaxed_in": "r²SCAN", "starting_structure": "a calculated one from the Materials Project"}, "values": {"sites": {"Ce": {"Vzz_1e21_V_per_m2": null}, "Pt": {"Vzz_1e21_V_per_m2": 33.5, "asymmetry": 0.47, "Vzz_axis": "at 85° to its shortest bond (to Zn)"}, "Zn": {"Vzz_1e21_V_per_m2": -2.56, "asymmetry": 0.98, "isotope": "67Zn", "quadrupole_coupling_size_MHz": 7.54, "highest_NQR_line_MHz": 2.0}}}, "ground_state": {"method": "r²SCAN", "program": "dft", "energy_above_hull_meV_per_atom": 0, "magnetic_order": "ferromagnetic", "kind_of_order_is_decided_in_this_method": false}, "notes_on_the_results": {"notes": ["In 10²¹ V/m², Vzz comes out as −5.9 (asymmetry 0.91) at Ce. That isn't given as a value, since the f shell may be partly filled, and this calculation can't be relied on for which of its orbitals are filled.", "By Löwdin's projections in the DFT code, Pt's d orbitals hold 9.08 electrons, and dxy + dx²−y² − (dxz + dyz)/2 − dz² is +0.03, with z along the axis of Vzz. These counts move charge from anions to cations, so they compare only between sites with like neighbours, and to about 0.03 electron. A positive imbalance makes Vzz more positive, but uneven p orbitals, which aren't counted, often outweigh it.", "The gradient at Pt is what is left of large parts that cancel.", "At Zn, a coarser mesh of k-points may change the gradient by up to a quarter, or by 0.04 × 10²¹ V/m² where it is small.", "Where the asymmetry is near 1, Vzz's sign and axis say little.", "The remaining notes are on the crystal's structure and ground state.", "Learned potentials relaxed some other structures of this formula and put them higher, and DFT didn't calculate them, so one may still be lower.", "The magnetic order is undecided, since the lowest states are too close to rank with confidence."]}, "run_times": {"this_property": ["r²SCAN single point with electric field gradients (12 atoms, 756 k-points, spin-polarised): 72 s on 16 vCPUs (Intel Xeon).", "r²SCAN single point with electric field gradients on a coarser k-mesh as a check (12 atoms, 360 k-points, spin-polarised): 5.2 min on 4 vCPUs (Intel Xeon).", "r²SCAN single point (12 atoms, 360 k-points, spin-polarised): 6.2 min on 16 vCPUs (AMD EPYC).", "Together these used 2.3 vCPU-hours."]}}